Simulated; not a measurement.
{"formula": "BAsO3", "space_group": "P2_1/c", "property": "relaxed structure and formation energy", "method": {"name": "r²SCAN+rVV10", "program": "dft", "known_error": "On layered crystals in our tests, it missed measured formation enthalpies by 0.08 eV per atom and volumes by 1.9% on average. Its competing phases and elements may have used any of our builds. Put on one zero, their energies agreed within 0.13 meV per atom in nine of ten, but about one magnetic run in fifty ended in another state."}, "notes": ["The hull is built from a list of measured and predicted phases of these elements, in the same method. Most of those were relaxed by a learned potential and then loosely by DFT, which in a few left the potential's cell as it was.", "A label such as O1 counts that element's sites, in the structure's order.", "Our list of phases has no other structure of this formula, so none was compared.", "The gap in r²SCAN+rVV10 is typically 20 to 30% too narrow, by our tests."], "structure": {"cell": {"a": 6.453, "b": 4.891, "c": 8.257, "beta": 106.56}, "sites": [["B", "4e", 0.2085, 0.2431, 0.1276], ["As", "4e", 0.234, 0.6528, 0.3826], ["O", "4e", 0.0536, 0.0861, 0.1684], ["O", "4e", 0.2723, 0.4954, 0.1972], ["O", "4e", 0.31, 0.151, 0.0133]], "relaxed_in": "r²SCAN+rVV10", "before_relaxation": {"source": "a calculated one from the Open Quantum Materials Database", "space_group": "P2_1/c", "cell": {"a": 6.346, "b": 4.894, "c": 8.091, "beta": 109.09}, "sites": [["B", "4e", 0.2128, 0.2468, 0.1259], ["As", "4e", 0.2395, 0.6693, 0.3822], ["O", "4e", 0.0607, 0.0881, 0.1717], ["O", "4e", 0.2661, 0.5108, 0.1846], ["O", "4e", 0.3231, 0.1459, 0.0181]]}}, "values": {"formation_energy_eV_per_atom": -1.896, "energy_above_hull_meV_per_atom": 44, "cohesive_energy_eV_per_atom": 5.48, "band_gap_eV": 4.61, "gap_is_direct": false, "least_direct_gap_eV": 4.66, "density_g_per_cm3": 3.56, "volume_Å3_per_atom": 12.49, "magnetic_order": "none", "dimensions_of_bonding": 2, "is_polar": false, "nearest_neighbours_Å": {"B–O": 1.37, "As–O": 1.79}, "neighbours": {"B": "3 O (2 at 1.37 and 1 at 1.38 Å)", "As": "3 O (1 at 1.79, 1 at 1.81 and 1 at 1.82 Å) [AsO₃ trigonal pyramid]", "O1": "1 B at 1.38 Å and 1 As at 1.81 Å (B–O–As 128°)", "O2": "1 B at 1.37 Å and 1 As at 1.79 Å (B–O–As 130°)", "O3": "1 B at 1.37 Å and 1 As at 1.82 Å (B–O–As 125°)"}, "lowest_mixture_of_other_formulas": [{"formula": "As2O3", "space_group": "P2_1/c", "share_of_atoms": 0.5, "formation_energy_eV_per_atom": -1.299, "structure_is_from": "the Materials Project"}, {"formula": "B2O3", "space_group": "Cmc2_1", "share_of_atoms": 0.5, "formation_energy_eV_per_atom": -2.582, "structure_is_from": "the Materials Project"}], "energy_above_that_mixture_meV_per_atom": 44}, "notes_on_the_results": {"notes": ["DFT reaches this structure both by itself and after a learned potential has taken the relaxation's first steps. No distortion of lower symmetry was looked for, except any that an order of spins or orbitals brings, so the crystal may be unstable against one.", "Through its 3 O, B shares corners with 3 As. Through its 3 O, As shares corners with 3 B.", "The strongest bonds, judged by their lengths, form layers, and the shortest contact between those is As–O at 2.82 Å.", "The formation energy is relative to α-rhombohedral B, grey As and O₂ molecules.", "No moments survive from a start with parallel spins.", "The band gap is indirect, from a point near k = (0.5, 0.28, 0) to the zone-boundary point k = (0.5, 0, 0). The least direct gap lies at the zone-boundary point k = (0.5, 0, 0). Here k is in the reciprocal axes of the conventional cell."]}, "run_times": {"relaxation_and_ground_state": ["The learned potential PET-MAD, first guess at the structure, which DFT may not use (20 atoms): 15 s on 4 vCPUs (AMD EPYC).", "r²SCAN+rVV10 single point (20 atoms, 36 k-points, spin-polarised): 7 s on 16 vCPUs (AMD EPYC).", "r²SCAN+rVV10 single point (20 atoms, 36 k-points, spin-polarised): 18 s on 4 vCPUs (AMD EPYC).", "r²SCAN+rVV10 relaxation, 4 runs (20 atoms): from 7 s (24 k-points, 5 steps) to 17 s (36 k-points, 12 steps) on 16 vCPUs (AMD EPYC), summing to 50 s.", "r²SCAN+rVV10 single point with band energies, 3 runs (20 atoms, 36 k-points): from 7 s (bands at 26 k-points) to 9 s (bands at 102 k-points) on 16 vCPUs (AMD EPYC), summing to 23 s.", "Together these used 24 vCPU-minutes."]}}